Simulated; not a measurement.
{"formula": "ZnSiAsP", "space_group": "I2_12_12_1", "property": "point defect", "of": {"defect": "Nd on Zn's site"}, "method": {"name": "HSE06 supercell at one k-point, with the atoms held where r²SCAN left them after a search in PBEsol, and corrected for its size, with the 4f electrons of Nd held in the core, as many as Nd³⁺ has", "program": "VASP 6.6.1, with our DFT code for the band gap and the permittivities, and pydefect 0.10.1 for the correction", "known_error": "This sort of defect wasn't checked systematically, but donors' levels deeper than 0.1 eV were 0.3 eV from measured ones on average, and anion vacancies' 0.5 eV; any level at which the 4f shell of Nd gains or loses an electron is missing, and so is any charge that needs one."}, "notes": ["The 4f electrons of Nd are held in the core, so any band edge, level or trapping that they would bring is left out.", "Only the nearest neighbours are listed, so longer bonds may be left out.", "The remaining notes are on the crystal's structure and ground state.", "The gap in r²SCAN is typically 20 to 30% too narrow, by our tests."], "caution": "Some of these results are doubtful; see the notes after them.", "values": {"host_band_gap_eV": 1.81, "stable_charges": [1, 0, -1], "transition_levels": [{"charges": "+1/0", "above_valence_band_eV": 1.62, "below_conduction_band_eV": 0.2}, {"charges": "0/-1", "above_valence_band_eV": 1.67, "below_conduction_band_eV": 0.15}]}, "structure": {"cell": {"a": 5.471, "b": 5.509, "c": 10.694}, "sites": [["Zn", "4c", 0, 0.25, 0.1175], ["Si", "4c", 0, 0.25, 0.6213], ["As", "4a", 0.26, 0, 0.25], ["P", "4b", 0.25, 0.5197, 0]], "relaxed_in": "r²SCAN", "starting_structure": "a calculated one from the Materials Project"}, "ground_state": {"method": "r²SCAN", "program": "our DFT code", "energy_above_hull_meV_per_atom": 8, "magnetic_order": "none"}, "notes_on_the_results": {"notes": ["Charges from +1 to −3 were calculated, in a supercell of 48 atoms whose images lie 10.2 Å apart. There, at one mean-value k-point, away from Γ, VASP relaxed 20 defect structures with PBEsol, and then, with r²SCAN, the best at each charge that the defect held. A relaxation stops, often at its first step in the second functional, once it is predicted to gain under 4 meV more in the first or 8 meV in the second, and that gain is counted. One that runs out of steps may have up to 50 meV left. The size correction (after Kumagai and Oba) uses a static permittivity of 11.9.", "VASP then ran HSE06 on three of the defect's structures and on the perfect cell, with the atoms held. Those are the states that were stable in r²SCAN or might become so, and the hybrid hasn't tested any other charge. The valence-band top is the perfect cell's highest level, moved by r²SCAN's step from its k-point to the true top, and the gap of 1.8 eV is HSE06's by our DFT code.", "As the Fermi level rises through the gap, the defect's charge goes from +1 to 0, then −1. (+1/0) lies 1.62 eV above the valence-band top and 0.20 eV below the conduction-band bottom. (0/−1) lies 1.67 eV above the valence-band top and 0.15 eV below the conduction-band bottom.", "Counting from the valence-band top, the study from r²SCAN's energies, in the same gap, has (+1/0) at 1.61 eV; (0/−1) at 1.67 eV.", "At a charge of +1, it has 2 P at 2.67 to 2.70 Å, 2 As at 2.77 to 3.03 Å, 1 Zn at 3.20 Å and 1 Si at 3.26 Å, where Zn had 2 P at 2.38 Å and 2 As at 2.44 Å, and lies 0.8 Å off the site. At a charge of 0, with one unpaired electron and 52% of the atoms' spin on one Nd, it has 2 P at 2.73 Å, 2 As at 2.86 to 2.92 Å and 1 Si at 3.12 Å, where Zn had 2 P at 2.38 Å and 2 As at 2.44 Å, and lies 0.8 Å off the site, and one P atom has moved 0.8 Å away from the defect's site. At a charge of −1, it has 2 P at 2.70 to 2.78 Å, 1 Si at 2.87 Å and 2 As at 2.98 Å, where Zn had 2 P at 2.38 Å and 2 As at 2.44 Å, and lies 1.0 Å off the site, and one P atom has moved 1.1 Å away from the defect's site.", "The charge 0 is stable by only 0.02 eV, which is within this method's error, so it may not be stable at all."]}, "run_times": {"this_property": ["Our DFT code, r²SCAN single point (8 atoms, 72 k-points): 11 s on 4 vCPUs (Intel Xeon Platinum 8259CL).", "Our DFT code, HSE06 single point with band energies (8 atoms, 5×5×5 k-mesh, bands at 3 k-points): 69 s on 16 vCPUs (AMD EPYC).", "Our DFT code, r²SCAN single point with band energies (8 atoms, 128 k-points, bands at 4 k-points): 10 s on 4 vCPUs (AMD EPYC).", "Our DFT code, r²SCAN DFPT Γ-point phonons, permittivity and Born charges with their ground state (8 atoms, 128 k-points, 432-point k-mesh for the density and further k-points of its own for the field's response): 43 s on 16 vCPUs (AMD EPYC).", "pydefect, finite-size charge corrections, 24 runs: 2 to 3 s each on 4 vCPUs, summing to 54 s.", "Its runs, timed or not, include those on the perfect crystal, and the semilocal search for the defect's structures."]}}